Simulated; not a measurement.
{"step": "CHNH2* → CNH2* + H*", "face": "Mo₅Si₃(110)", "about": "Part of a network of reactions for the thermal atomic layer deposition of Mo5Si3 on itself. The slab was cut from the crystal at rev-vdW-DF2's lattice (a = 9.661, c = 4.905 Å), and is 6.8 Å thick, with its lowest 39% of atoms held and Si outermost. In rev-vdW-DF2 it had the lowest surface energy of 18 endings of 3 low-index faces that aren't polar, each in its smallest cell, at chemical potentials midway between those of the film's equilibria with its two neighbouring solids. In rev-vdW-DF2's tests of this slab with Cl, CO and an adatom, a finer k-mesh than the energies' moved an energy of adsorption by up to 0.01 eV (0.7%), a wider cell (where the site was the same) by 0.010 eV (0.5%), and more held layers by 0.11 eV (5.8%), where the percentages are of those energies' mean size.", "method": "Plane-wave PAW DFT in our DFT code. rev-vdW-DF2 made the structures and vibrations, from starts that learned potentials proposed, and r²SCAN+rVV10, optB88-vdW and RPBE are single points on those structures. optB88-vdW is close kin to rev-vdW-DF2, so their agreement shows little, and RPBE has no dispersion, so it binds large fragments too weakly. A star marks what is adsorbed. Each fragment is alone in its cell on a clean face, where a film that grows is crowded and rough. Energies are electronic, with no zero-point energy unless they say so. The slab is Mo30Si24, with its lowest 21 atoms held, in a cell of 1.01 nm² by 22.5 Å, with a dipole correction. Its k-mesh is 2×2 shifted for structures and 3×3 for energies, which are extrapolated from a Gaussian smearing of 0.2 eV. Each energy had a search for lower electronic states. rev-vdW-DF2's also tested for a magnet, and the other methods have spin only where it found one. Wavenumbers are with the slab held still, so by the reduced mass the stretch of a bond to one of its atoms is too low, by up to about half where that atom is much the lighter. Reactants and products are each at their lowest found, and apart, from runs that aren't among those timed here. Atoms count as bonded within 1.22 times the sum of their covalent radii plus 0.1 Å, and hollows of different stacking aren't told apart.", "search": "The learned potential PET-MAD began 18 scans and 40 guesses with the bonds half made, and refined the lowest, which it also tried at 24 other places. Another learned potential climbed from 32 copies of the lowest tops. DFT tried 1 of the lowest paths, and a lower one may exist. Moves between sites and conformers are taken to be faster than the step. One calculator jumped between all these structures, which is the likely cause of any warning on its trajectory's energy.", "known_errors": ["Against 15 barriers of small molecules on Ru, Rh, Ir and NiAl, derived from measurements (three are those of functionals that match molecular beams, one of them RPBE), the mean absolute error was 0.41 eV (46% of the mean size) in rev-vdW-DF2, 0.50 (55%) in r²SCAN+rVV10, 0.35 (39%) in optB88-vdW and 0.16 (18%) in RPBE. On average rev-vdW-DF2 put the 7 from the gas 0.56 eV (77%) too low, the 5 splittings on the surface 0.29 eV (31%) too low and the 3 recombinations 0.28 eV (22%) too high. In rev-vdW-DF2, 29 differences between them of over 0.2 eV (0.87 on average) were 58% off, and 86% had the right sign. So rev-vdW-DF2 missed our pass mark (0.2 eV and 25%, with differences under 50% off and 85% right in sign). RPBE met it. Trends between faces are barely tested. No measured case had a halogen, a precursor or a large ligand, or was on Mo or a silicide.", "A random 162 steps were searched again on PET-MAD alone, about three times as hard and from another seed. In rev-vdW-DF2 its top was over 0.1 eV lower (about 14% of a typical barrier) in 24, and that much higher in 11. Only 10 of the lower ones were converged saddles that lead to the products, and those were at most 0.5 eV lower.", "As a test of the program alone, VASP made r²SCAN+rVV10 single points on the same structures for 1099 steps of smaller fragments without spin. Its barriers differed from our DFT code's by a mean 0.004 eV (0.6% of their mean size), and by at most 0.03."], "outcome": "The top is a saddle that was converged on DFT's forces, with a negative curvature along its mode. DFT relaxations from its two sides gave the structures before and after it. Those could stop at 0.05 eV/Å, so either may be a shelf and no true minimum.", "top_above_the_reactants_eV": {"rev-vdW-DF2": 0.61, "r²SCAN+rVV10": 0.72, "optB88-vdW": 0.64, "RPBE": 0.55, "range": "0.17 eV, 27% of their mean size (0.11 eV without RPBE)"}, "reaction_energy_eV": {"rev-vdW-DF2": -0.44, "r²SCAN+rVV10": -0.39, "optB88-vdW": -0.45, "RPBE": -0.5, "range": "0.11 eV, 25% of their mean size (0.06 eV without RPBE)", "signs": "agree"}, "rates": {"about": "By transition-state theory, at kT/h over the highest in free energy of the top and the two sides, with no tunnelling, diffusion or count of equivalent paths. Where two fragments meet, a constant is per site, and is to be multiplied by both coverages. The adsorbate's atoms vibrate harmonically on a rigid slab, with imaginary modes and those under 50 cm⁻¹ raised to that, which understates the entropy of what is loosely bound.", "°C": [200, 300, 400], "forward": {"rev-vdW-DF2_zero_point_change_to_the_top_eV": -0.18, "rev-vdW-DF2_prefactor_over_the_top_at_300_°C_per_s": "6.5e+13", "log10_rate_constant_per_s": {"rev-vdW-DF2": [9.1, 10.1, 10.7], "r²SCAN+rVV10": [7.9, 9.0, 9.8], "optB88-vdW": [8.7, 9.7, 10.4], "RPBE": [9.7, 10.5, 11.1], "range": [1.8, 1.5, 1.3], "range_without_RPBE": [1.2, 1.1, 0.9]}}, "backward": {"rev-vdW-DF2_zero_point_change_to_the_top_eV": -0.03, "rev-vdW-DF2_prefactor_over_the_top_at_300_°C_per_s": "9.3e+12", "log10_rate_constant_per_s": {"rev-vdW-DF2": [2.1, 4.1, 5.4], "r²SCAN+rVV10": [1.4, 3.5, 5.0], "optB88-vdW": [1.6, 3.7, 5.1], "RPBE": [2.0, 4.0, 5.3], "range": [0.7, 0.6, 0.4], "range_without_RPBE": [0.7, 0.6, 0.4]}}}, "in_rev-vdW-DF2": {"apart": {"CHNH2*": "C to 2 Si; N to 1 Mo", "CNH2*": "C to 2 Mo", "H*": "H to 2 Mo"}, "along_the_path": {"before": {"eV_against_the_top_on_the_structures_mesh": -0.19, "parting_C1–H2_Å": 1.19, "bonded": "C to 2 Mo; H to 1 Mo"}, "top": {"eV_against_the_top_on_the_structures_mesh": 0.0, "parting_C1–H2_Å": 1.59, "bonded": "C to 2 Mo; H to 1 Mo"}, "after": {"eV_against_the_top_on_the_structures_mesh": -0.31, "parting_C1–H2_Å": 2.38, "bonded": "C to 2 Mo; H to 1 Mo and 1 Si"}}, "at_the_top": {"bonds_to_the_slab_Å": {"C1–Mo(s)": [2.05, 2.11], "H2–Mo(s)": [1.73]}, "own_bonds_Å": {"C1–N3": 1.33, "N3–H4": 1.02, "N3–H5": 1.02}, "bader_charge_e": -0.44, "bader_charges_e": {"C1": 0.01, "H2": -0.11, "N3": -1.15, "H4": 0.41, "H5": 0.4}, "work_function_eV": {"clean": 4.92, "with_it": 4.07}, "d_band_centre_of_the_bonded_atoms_when_clean_eV": -0.32, "largest_move_of_a_slab_atom_Å": 0.21, "wavenumbers_cm-1": "735i 61 189 376 418 461 482 538 561 1111 1366 1576 1858 3382 3497", "structure_Å": "C1 0.00 0.00 0.74; H2 0.34 1.55 0.80; N3 0.13 -0.24 2.04; H4 -0.39 -1.00 2.47; H5 0.81 0.24 2.63; Mo(s) 0.84 1.16 -0.81; Mo(s) -0.98 -0.84 -0.85"}}, "run_times": ["a search for a fragment's poses with the learned potential PET-MAD (59 atoms): 116 s on 16 vCPUs (Intel Xeon).", "a search for a step's saddles with the learned potential PET-MAD (59 atoms): 936 s on 16 vCPUs (Intel Xeon).", "rev-vdW-DF2 search for a saddle and its ends in our DFT code, with the learned potential PET-MAD choosing the steps (59 atoms): 569 s on 16 vCPUs (Intel Xeon).", "rev-vdW-DF2 relaxation of a slab in our DFT code (54 atoms): 20 s on 16 vCPUs (AMD EPYC).", "rev-vdW-DF2 single point on a slab in our DFT code, with a search for lower electronic states, 3 runs (54 to 59 atoms): 14 to 154 s each on 16 vCPUs (AMD EPYC, Intel Xeon).", "r²SCAN+rVV10 single point on a slab in our DFT code, with a search for lower electronic states, 2 runs (54 to 59 atoms): 104 to 105 s each on 16 vCPUs (Intel Xeon).", "optB88-vdW single point on a slab in our DFT code, with a search for lower electronic states, 2 runs (54 to 59 atoms): 19 to 77 s each on 16 vCPUs (AMD EPYC, Intel Xeon).", "RPBE single point on a slab in our DFT code, with a search for lower electronic states, 2 runs (54 to 59 atoms): 16 to 50 s each on 16 vCPUs (AMD EPYC, Intel Xeon).", "searches for saddles and their ends with a learned potential, and not DFT (59 atoms): 16 s on one shared H100.", "rev-vdW-DF2 force constants of an adsorbate by finite differences in our DFT code (59 atoms): 338 s on 16 vCPUs (Intel Xeon)."]}